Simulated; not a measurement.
{"formula": "Nd2Ir7", "space_group": "R-3m", "property": "Bader charges", "method": {"name": "r²SCAN, with Bader's analysis of the density", "program": "our DFT code", "known_error": "In our tests on ten compounds of lanthanides with 4f in the core, our DFT code's charge on the lanthanide was 0.03 to 0.08 e higher than VASP's, and no other element's differed by more."}, "notes": ["Sites are numbered by element in the order of the structure's list, and are given only where an element's atoms differ by 0.05 e or more.", "A Bader charge is not an oxidation state: in a salt it's usually smaller, and in an alloy it also counts how the atoms share the space.", "Our own script averages the atoms' charges, and gives any maximum of the density on a bond between two like atoms of a non-metal or metalloid to those atoms.", "Electrons between the atoms, as in an electride, count as an atom's unless the density has a maximum there.", "The values leave out spin–orbit coupling.", "The remaining notes are on the crystal's structure and ground state.", "Nd is calculated as trivalent, with its 4f electrons held in the core, so their moment and levels are left out. Its PAW file is pslibrary's, regenerated with an added f projector that was set by agreement with VASP.", "The ground state's values with spin–orbit coupling are our DFT code's without it, plus the changes that VASP finds in r²SCAN, since our DFT code can't add it with our PAW files that hold 4f electrons in the core."], "values": {"mean_charges_e": {"Nd": 1.67, "Ir": -0.48}, "charges_of_unlike_sites_e": {"Nd1": 1.61, "Nd2": 1.73, "Ir1": -0.76, "Ir2": -0.33, "Ir3": -0.38, "Ir4": -0.41, "Ir5": -0.54}, "mean_basin_volumes_Å3": {"Nd": 17.5, "Ir": 18.1}}, "structure": {"cell": {"a": 5.333, "c": 39.358}, "sites": [["Nd", "6c", 0, 0, 0.3526], ["Nd", "6c", 0, 0, 0.4499], ["Ir", "3a", 0, 0, 0], ["Ir", "6c", 0, 0, 0.1115], ["Ir", "6c", 0, 0, 0.2222], ["Ir", "9d", 0.5, 0, 0.5], ["Ir", "18h", 0.1659, 0.8341, 0.9424]], "relaxed_in": "r²SCAN", "starting_structure": "a calculated one from the Materials Project"}, "ground_state": {"method": "r²SCAN", "program": "our DFT code", "energy_above_hull_meV_per_atom": 17, "magnetic_order_without_4f_moments": "none"}, "run_times": {"this_property": ["Our DFT code, r²SCAN single point with Bader charges (18 atoms, 392 k-points): 28 s on 16 vCPUs (AMD EPYC)."]}}